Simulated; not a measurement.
{"material": "amorphous SiO₂/largely crystalline HfO₂ with an oxide layer of 75% Eu and 25% La", "family": "dipole layers between amorphous silica and largely crystalline hafnia", "design": {"dopant": "Eu", "codopant": "La", "share": 25}, "added_cations_1e14_per_cm2": {"Eu": 5.44, "La": 1.81}, "method": "Learned potentials made this structure. NEP89 quenched the two films, and PET-MAD relaxed them, and then, with every mass set to 25 u, melted the middle of the stack at 5000 K, held it at 3200 K for 4.5 ps, cooled it to 1400 K in 9 ps and then to 100 K, and relaxed it. r²SCAN in VASP at 420 eV (PAW, Γ point, dipole correction) then relaxed it for up to 12 steps, towards 0.12 eV/Å. Atoms tagged 0 stayed where the potentials put them, and those tagged 2 moved as one body. A threshold shift is the vacuum step of a blank, which is the same stack with a layer of HfO₂, less this stack's. The learned potential is poor for open 4f shells, so it melted Y in place of Eu, and only the DFT relaxation tells the two apart. There Eu is trivalent, with its 4f electrons held in the core, so their levels are left out of the gap. Our DFT code has no PAW file of Eu, Gd or Yb with 4f in the core, so VASP calculated these cells. The undoped ones are our DFT code's.", "check_against_measurements": "This method missed its check: for six elements, differences between mean shifts were 0.32 V off, where 0.25 was allowed and predicting no change gives 0.44. That supports a large change's direction, and not its size. The other quantities are unchecked. No measured shift was compared for Eu.", "limits": "There is no silicon channel, gate metal or fixed charge, and the layer was put at the interface by hand. The potentials have no explicit long-range electrostatics. PET-MAD's energies favour large dipoles more than r²SCAN's do, so it probably exaggerates differences between layers. The slab's free faces can set its gap. The melt's height is fixed by an assumed volume for each oxide, which the added thickness mostly repeats.", "note": "This is one small glass. Its step scatters from glass to glass by 0.6 to 1.2 V, depending on the layer, so only the mean of many is a prediction. A state's shares are of its weight inside VASP's PAW spheres, and another division would give other shares.", "zero_of_the_shifts": "The blank only adds HfO₂ to HfO₂, which should shift nothing, yet its vacuum step lies 0.26 ± 0.05 V from that of the stack with no layer, for an unknown cause. So the zero of these shifts is unsure by about that much, and those from the blank were mostly more negative than the measured ones.", "threshold_shift_of_all_cells_V": {"mean": -0.453, "standard_error": 0.068, "cells": 128, "mean_from_the_stack_with_no_layer": -0.188}, "r2SCAN": {"vacuum_step_hafnia_less_silica_eV": -0.647, "slab_gap_eV": 4.006, "highest_filled_state_shares": {"O": 0.92, "Si": 0.0, "Hf": 0.05, "La": 0.0, "Eu": 0.02}, "lowest_empty_state_shares": {"O": 0.17, "Si": 0.0, "Hf": 0.83, "La": 0.0, "Eu": 0.0}, "threshold_shift_V": -0.643, "largest_force_left_eV_per_angstrom": 1.102, "dopants": {"Eu": {"effective_coordination_number": 6.06, "oxygen_bond_angstrom": 2.343, "share_of_its_oxygens_on_Si": 0.3, "share_of_its_oxygens_on_Hf": 0.7}, "La": {"effective_coordination_number": 4.36, "oxygen_bond_angstrom": 2.372, "share_of_its_oxygens_on_Si": 0.22, "share_of_its_oxygens_on_Hf": 0.78}}, "Si_O_Si_bridges": 44, "oxygens_on_one_Si": 8, "O_O_bonds": 0}, "structure_from_the_learned_potentials": {"cell_angstrom": [10.5, 10.5, 29.0], "elements": "O Si O Si O O O Si Si Si Si O O O O O O O Si O O O O O O O O Si Si O O O Si Si Si Si O O O O O Si O Si Si O O Si O O O Si Si Si O O Si O O O O O O O O O O Si Si O O Si O O O Hf Hf O O O O Hf Hf O O Hf O O O Hf Hf O Hf O O O O O O Hf Hf Hf O Hf Hf O O O O O O O O O Hf Hf Hf O O O O Hf Hf O O O Hf O O Hf O Hf Hf O Hf O O O O Hf O O O O O O La O O O Eu O La Eu Eu O Eu O O O Eu Eu O O", "tags": "00011100100010000111001100100010110000110000111000011111110011111011111012211122112222122111112111222211121111111112222122222211112121212212222211111111111111111111", "positions_angstrom": [[5.39, 8.342, 5.7], [2.246, 3.444, 5.784], [2.34, 6.485, 7.768], [4.407, 9.654, 11.346], [9.207, 5.313, 10.569], [6.086, 9.429, 17.848], [1.194, 2.421, 5.066], [0.856, 8.887, 6.282], [7.872, 4.65, 9.931], [4.861, 2.137, 6.399], [2.404, 6.354, 6.139], [0.125, 1.775, 7.392], [7.738, 0.457, 10.234], [1.341, 10.381, 5.845], [5.27, 7.155, 8.016], [6.27, 3.005, 6.411], [5.158, 4.375, 8.259], [3.459, 3.604, 10.079], [2.033, 1.045, 10.862], [8.193, 6.457, 12.971], [3.773, 2.955, 5.492], [7.704, 4.504, 8.294], [0.426, 0.176, 14.736], [3.144, 4.593, 12.673], [3.962, 6.274, 5.77], [1.108, 8.76, 7.88], [1.863, 8.218, 10.216], [6.443, 4.4, 7.263], [5.823, 9.786, 6.314], [7.312, 9.922, 5.725], [5.485, 10.448, 12.274], [1.628, 7.661, 5.544], [6.8, 6.109, 12.23], [7.128, 1.865, 10.793], [0.986, 2.712, 8.372], [5.941, 8.342, 8.871], [6.418, 5.698, 6.271], [5.719, 9.681, 7.943], [3.458, 0.306, 10.696], [0.867, 7.039, 15.436], [4.353, 1.982, 7.95], [0.433, 1.247, 5.888], [5.031, 0.62, 5.84], [8.786, 10.09, 6.278], [0.618, 8.931, 11.106], [5.038, 8.718, 10.185], [3.646, 8.757, 12.493], [1.553, 7.498, 8.782], [9.752, 8.802, 6.015], [9.444, 0.815, 5.426], [1.853, 4.984, 5.449], [2.569, 3.833, 11.417], [0.164, 5.184, 9.968], [4.679, 7.896, 13.491], [1.054, 10.451, 11.517], [6.972, 2.047, 17.858], [5.778, 1.215, 13.27], [5.72, 2.299, 10.095], [0.121, 3.906, 9.019], [8.699, 10.322, 7.893], [7.509, 8.39, 9.279], [6.772, 5.636, 10.616], [6.292, 4.76, 12.976], [0.311, 6.553, 9.168], [1.549, 1.671, 9.466], [2.088, 3.343, 7.383], [1.358, 4.935, 11.05], [8.461, 9.739, 9.401], [4.663, 3.066, 9.126], [8.078, 3.123, 10.469], [6.202, 0.828, 14.835], [5.295, 6.881, 6.414], [0.128, 4.907, 13.855], [7.774, 0.393, 23.93], [7.446, 9.143, 22.116], [5.244, 5.538, 19.671], [7.408, 2.156, 19.744], [0.906, 5.224, 17.954], [10.215, 0.398, 23.879], [4.917, 9.149, 21.92], [8.985, 6.746, 18.811], [5.144, 9.336, 19.587], [1.083, 3.893, 22.405], [2.523, 3.891, 23.931], [4.964, 7.397, 23.878], [8.92, 5.643, 23.505], [0.821, 7.196, 20.127], [7.774, 3.893, 23.934], [2.196, 2.143, 22.117], [0.047, 2.1, 19.556], [6.64, 9.466, 15.99], [3.859, 0.534, 19.591], [0.591, 4.864, 15.786], [6.325, 0.458, 20.32], [2.524, 0.392, 23.931], [8.951, 0.838, 19.883], [8.374, 2.509, 15.226], [1.08, 0.386, 20.279], [7.446, 2.144, 22.118], [3.668, 5.642, 23.506], [3.669, 9.141, 23.505], [6.333, 3.894, 22.406], [2.609, 4.877, 15.603], [10.294, 5.419, 19.69], [7.87, 6.199, 17.241], [2.196, 9.143, 22.117], [0.763, 9.088, 18.027], [5.88, 7.467, 20.21], [4.178, 3.702, 19.51], [1.115, 3.812, 20.353], [10.485, 1.114, 17.797], [6.493, 3.89, 20.378], [7.042, 1.862, 12.429], [7.691, 7.729, 16.013], [3.295, 2.226, 20.289], [1.083, 0.393, 22.406], [8.92, 2.143, 23.507], [10.215, 3.898, 23.875], [10.169, 2.15, 21.921], [9.131, 3.584, 19.441], [7.774, 7.393, 23.93], [1.084, 7.393, 22.403], [8.919, 9.143, 23.505], [2.524, 7.391, 23.929], [10.168, 9.152, 21.919], [10.167, 5.652, 21.92], [2.207, 0.031, 18.261], [4.424, 2.927, 16.169], [3.666, 5.963, 18.505], [9.817, 1.289, 15.938], [2.196, 5.641, 22.116], [6.444, 2.57, 16.089], [6.333, 7.393, 22.405], [0.795, 2.814, 15.793], [6.333, 0.392, 22.404], [9.778, 9.198, 10.195], [7.446, 5.642, 22.119], [10.215, 7.398, 23.876], [6.346, 5.411, 18.089], [3.669, 2.142, 23.507], [4.918, 2.148, 21.922], [4.964, 3.897, 23.878], [4.965, 0.394, 23.877], [4.917, 5.651, 21.921], [5.764, 7.333, 12.42], [6.567, 4.471, 15.534], [2.525, 1.486, 14.757], [3.363, 8.824, 18.722], [9.1, 5.145, 16.146], [4.561, 2.24, 13.482], [1.736, 6.314, 13.296], [2.11, 2.191, 18.639], [9.83, 8.509, 14.665], [4.566, 4.542, 14.398], [8.315, 4.498, 14.084], [2.891, 0.261, 16.483], [3.063, 3.989, 17.601], [8.517, 10.18, 15.861], [3.794, 6.712, 14.098], [2.05, 2.337, 11.88], [9.907, 9.238, 19.661], [1.983, 7.268, 18.031], [0.459, 8.046, 12.446], [5.346, 8.752, 14.664]]}, "structure_after_r2SCAN": {"cell_angstrom": [10.5, 10.5, 29.0], "elements": "O Si O Si O O O Si Si Si Si O O O O O O O Si O O O O O O O O Si Si O O O Si Si Si Si O O O O O Si O Si Si O O Si O O O Si Si Si O O Si O O O O O O O O O O Si Si O O Si O O O Hf Hf O O O O Hf Hf O O Hf O O O Hf Hf O Hf O O O O O O Hf Hf Hf O Hf Hf O O O O O O O O O Hf Hf Hf O O O O Hf Hf O O O Hf O O Hf O Hf Hf O Hf O O O O Hf O O O O O O La O O O Eu O La Eu Eu O Eu O O O Eu Eu O O", "tags": "00011100100010000111001100100010110000110000111000011111110011111011111012211122112222122111112111222211121111111112222122222211112121212212222211111111111111111111", "positions_angstrom": [[5.39, 8.342, 5.7], [2.246, 3.444, 5.784], [2.34, 6.485, 7.768], [4.443, 9.583, 11.355], [9.194, 5.359, 10.536], [6.134, 8.331, 17.769], [1.194, 2.421, 5.066], [0.856, 8.887, 6.282], [7.86, 4.691, 9.922], [4.861, 2.137, 6.399], [2.404, 6.354, 6.139], [0.125, 1.775, 7.392], [7.797, 0.512, 10.228], [1.341, 10.381, 5.845], [5.27, 7.155, 8.016], [6.27, 3.005, 6.411], [5.158, 4.375, 8.259], [3.414, 3.527, 10.004], [2.04, 0.978, 10.801], [8.111, 6.223, 12.914], [3.773, 2.955, 5.492], [7.704, 4.504, 8.294], [0.3, -0.446, 14.39], [3.195, 4.5, 12.535], [3.962, 6.274, 5.77], [1.108, 8.76, 7.88], [1.883, 8.195, 10.211], [6.443, 4.4, 7.263], [5.823, 9.786, 6.314], [7.312, 9.922, 5.725], [5.625, 10.314, 12.192], [1.628, 7.661, 5.544], [6.68, 5.973, 12.189], [7.132, 1.886, 10.788], [0.986, 2.712, 8.372], [5.941, 8.342, 8.871], [6.418, 5.698, 6.271], [5.719, 9.681, 7.943], [3.494, 0.26, 10.73], [0.801, 6.382, 15.178], [4.353, 1.982, 7.95], [0.433, 1.247, 5.888], [5.031, 0.62, 5.84], [8.786, 10.09, 6.278], [0.606, 8.852, 11.112], [5.0, 8.632, 10.176], [3.656, 8.756, 12.569], [1.553, 7.498, 8.782], [9.752, 8.802, 6.015], [9.444, 0.815, 5.426], [1.853, 4.984, 5.449], [2.526, 3.753, 11.336], [0.151, 5.202, 9.942], [4.632, 7.765, 13.564], [1.121, 10.359, 11.526], [6.867, 0.707, 17.412], [5.763, 1.078, 13.244], [5.748, 2.309, 10.058], [0.121, 3.906, 9.019], [8.699, 10.322, 7.893], [7.499, 8.433, 9.304], [6.734, 5.678, 10.539], [6.157, 4.57, 12.759], [0.294, 6.562, 9.128], [1.563, 1.58, 9.39], [2.088, 3.343, 7.383], [1.379, 4.923, 10.965], [8.479, 9.76, 9.408], [4.666, 3.062, 9.113], [8.065, 3.194, 10.571], [6.257, 0.741, 14.75], [5.295, 6.881, 6.414], [0.099, 4.291, 13.453], [7.673, -0.935, 23.51], [7.345, 7.815, 21.696], [5.232, 4.176, 19.224], [7.322, 0.802, 19.334], [0.684, 4.155, 17.53], [10.114, -0.93, 23.459], [4.816, 7.822, 21.5], [8.762, 5.609, 18.402], [4.988, 8.032, 19.271], [0.982, 2.565, 21.985], [2.422, 2.564, 23.512], [4.863, 6.07, 23.458], [8.818, 4.315, 23.085], [0.615, 5.939, 19.799], [7.673, 2.565, 23.514], [2.095, 0.815, 21.697], [-0.066, 0.856, 19.252], [6.604, 9.175, 16.068], [3.712, -0.792, 19.306], [0.468, 4.066, 15.366], [6.18, -0.811, 19.962], [2.423, -0.936, 23.511], [8.843, -0.467, 19.433], [8.481, 2.226, 15.29], [0.937, -0.958, 19.864], [7.345, 0.816, 21.698], [3.567, 4.314, 23.086], [3.568, 7.814, 23.085], [6.232, 2.567, 21.986], [2.432, 4.377, 15.459], [10.11, 4.253, 19.267], [7.575, 5.398, 16.741], [2.095, 7.815, 21.697], [0.686, 7.929, 17.576], [5.785, 6.109, 19.764], [4.088, 2.422, 19.034], [0.904, 2.647, 19.938], [10.418, 0.149, 17.379], [6.355, 2.507, 19.985], [7.008, 1.87, 12.432], [7.459, 7.226, 15.875], [3.326, 0.948, 19.947], [0.982, -0.935, 21.986], [8.819, 0.816, 23.087], [10.114, 2.57, 23.455], [10.068, 0.822, 21.501], [8.971, 2.266, 19.042], [7.673, 6.065, 23.511], [0.983, 6.065, 21.983], [8.818, 7.815, 23.086], [2.422, 6.064, 23.509], [10.067, 7.824, 21.499], [10.066, 4.324, 21.5], [2.095, -1.149, 17.925], [4.533, 2.488, 15.992], [3.694, 4.744, 18.106], [9.762, 0.66, 15.639], [2.095, 4.314, 21.697], [6.5, 2.308, 16.201], [6.232, 6.065, 21.985], [0.914, 2.073, 15.481], [6.232, -0.935, 21.985], [9.796, 9.212, 10.186], [7.345, 4.314, 21.699], [10.114, 6.07, 23.456], [6.524, 3.831, 17.714], [3.568, 0.814, 23.087], [4.817, 0.821, 21.503], [4.863, 2.569, 23.458], [4.864, -0.933, 23.457], [4.816, 4.324, 21.501], [5.707, 7.233, 12.466], [6.606, 4.198, 15.25], [2.387, 0.42, 14.331], [3.353, 7.674, 18.117], [9.108, 4.968, 15.598], [4.408, 1.928, 13.293], [1.688, 6.082, 13.208], [1.988, 0.942, 18.467], [9.457, 7.699, 14.531], [4.477, 4.115, 14.315], [8.213, 3.951, 13.65], [2.791, -0.502, 16.208], [2.747, 2.807, 17.261], [8.438, 9.605, 15.514], [3.744, 6.566, 14.148], [1.958, 2.285, 11.78], [9.757, 7.84, 19.233], [2.047, 6.109, 17.278], [0.4, 7.849, 12.339], [5.283, 8.687, 14.689]]}, "run_times": ["melt and quench of 2 cells with the learned potential PET-MAD, 64 runs (164 atoms): 1,841 to 7,386 s each on 4 vCPUs (AMD EPYC, Intel Xeon).", "r²SCAN relaxation in VASP, 128 runs (164 atoms): 1,684 to 7,032 s each on 16 vCPUs (AMD EPYC, Intel Xeon).", "HSE06 single point in VASP, 4 runs (164 atoms): 1,469 to 5,395 s each on 16 vCPUs (AMD EPYC, Intel Xeon)."]}